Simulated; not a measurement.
{"formula": "BaCdP", "space_group": "C2/m", "property": "orbital make-up of the electronic states", "method": {"name": "r²SCAN+rVV10, with Löwdin's projections of the states", "program": "our DFT code", "known_error": "In our tests on 61 crystals, our DFT code and VASP agreed within 0.05 eV on a centre and 1 point on a share nine times in ten, but another choice of orbitals often changes a share by 10 to 60% of itself, and typically moves a centre by 0.1 eV, or by 0.3 for an early metal's d and 0.7 for a metal's p."}, "notes": ["Our DFT code projects the states on free atoms' orbitals, made orthogonal by Löwdin's method, and our own script averages over energy, so counts and shares are approximate.", "A shell's centre is the mean energy of the middle 80% of its filled states, over all its element's atoms, and its marks are the means around their 10% and 90% points. Its count includes its share of the bonds, so a formally empty shell has one too.", "In our tests against measurement (in arXiv:1505.05245 and arXiv:2007.11150), r²SCAN put the d states of Zn and Cd 1.6 to 3.2 eV too high.", "Energies are from the valence-band top, and states are counted down to −17 eV. A shell may have gaps between its marks, so its centre is a mean and needn't be a level. Weight in a distant band can pull a mark far out, and the centre too.", "The shares of the highest filled and the lowest empty state are means over any states that are degenerate with them. Those within 0.3 eV can differ, since a flatter band nearby can outweigh that state.", "The empty d shell of Ba is projected on for the shares, and not for the counts.", "The d shell of Ba is wide enough to take in part of the neighbours' states, so its weight in the filled states can be too high.", "These states are calculated without spin–orbit coupling, which would split Ba 5p."], "caution": "Some of these results are doubtful; see the notes after them.", "values": {"filled_shells": {"Ba 5p": {"electrons_per_atom": 6.0, "centre_eV": -13.62, "lower_mark_eV": -13.9, "upper_mark_eV": -13.0}, "Cd 4d": {"electrons_per_atom": 10.0, "centre_eV": -8.77, "lower_mark_eV": -9.3, "upper_mark_eV": -8.3}, "P 3p": {"electrons_per_atom": 4.8, "centre_eV": -2.01, "lower_mark_eV": -4.5, "upper_mark_eV": -0.9}}, "shares_within_0.3_eV_of_the_valence_band_top_percent": {"P 3p": 49, "Ba 5d": 25, "Cd 4d": 1, "the rest": 25}, "shares_within_0.3_eV_of_the_conduction_band_bottom_percent": {"Ba 5d": 39, "P 3p": 7, "Cd 4d": 1, "the rest": 54}, "shares_of_the_highest_filled_state_percent": {"P 3p": 51, "Ba 5d": 19, "Cd 4d": 1, "the rest": 28}, "shares_of_the_lowest_empty_state_percent": {"Ba 5d": 39, "P 3p": 4, "the rest": 57}}, "structure": {"cell": {"a": 10.971, "b": 4.525, "c": 7.156, "beta": 100.21}, "sites": [["Ba", "4i", 0.1204, 0, 0.2984], ["Cd", "4i", 0.3822, 0, 0.0671], ["P", "4i", 0.1802, 0, 0.7627]], "relaxed_in": "r²SCAN+rVV10", "starting_structure": "a calculated one from the Open Quantum Materials Database"}, "ground_state": {"method": "r²SCAN+rVV10", "program": "our DFT code", "energy_above_hull_meV_per_atom": 39, "magnetic_order": "none"}, "notes_on_the_results": {"notes": ["The highest energy at which Ba 5p holds most of the states is −13.37 eV, and the next band begins 2.85 eV above that.", "The rest of the states lies in shells that aren't named, such as most elements' outer s, or in no orbital, as between the atoms. At the conduction-band bottom it is so large that the named shells are a poor description. Most metals' empty p shells aren't projected on, so their neighbours' counts and shares take in part of that weight.", "The remaining notes are on the crystal's structure and ground state.", "At its size, the gap in r²SCAN+rVV10 is typically 20 to 40% too narrow, by our tests, and can be under half the real one."]}, "run_times": {"this_property": ["Our DFT code, r²SCAN+rVV10 single point with density of states, 2 runs (6 atoms, 196 k-points, 1,352-point k-mesh for the density of states): 22 to 28 s each on 16 vCPUs (Intel Xeon).", "Of these, the runs added for the analysis of the shells (methods run: r²SCAN+rVV10) used 5.9 vCPU-minutes.", "Of these, the runs added for the analysis of the band edges (methods run: r²SCAN+rVV10) used 7.5 vCPU-minutes.", "A calculation may also rest on runs that weren't added for it."]}}